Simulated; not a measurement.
{"formula": "Ti2NbAu", "space_group": "P4/mmm", "property": "electric field gradients and quadrupole couplings", "method": {"name": "r²SCAN", "program": "dft", "known_error": "These runs use's own PAW data, which differ from the ground state's."}, "notes": ["The gradients are for atoms at rest. Vzz is the tensor's principal value of largest size. A coupling is the size of eQVzz/h, for the isotope's tabulated quadrupole moment Q (Stone, IAEA, INDC(NDS)-0833, 2021).", "Spin–orbit coupling is left out, which can move the gradients at and beside Au. In our tests it moved some heavy elements' by next to nothing, and Bi's in Bi₂Se₃ by over half."], "caution": "Some of these results are doubtful; see the notes after them.", "structure": {"cell": {"a": 3.271, "c": 6.352}, "sites": [["Ti", "2g", 0, 0, 0.2419], ["Nb", "1c", 0.5, 0.5, 0], ["Au", "1d", 0.5, 0.5, 0.5]], "relaxed_in": "r²SCAN", "starting_structure": "a calculated one from the Alexandria database"}, "values": {"sites": {"Ti": {"Vzz_1e21_V_per_m2": 1.87, "asymmetry": 0.0, "isotope": "49Ti", "quadrupole_coupling_size_MHz": 11.2, "highest_NQR_line_MHz": 2.4}, "Nb": {"Vzz_1e21_V_per_m2": 8.89, "asymmetry": 0.0, "isotope": "93Nb", "quadrupole_coupling_size_MHz": 68.8, "highest_NQR_line_MHz": 11.5}, "Au": {"Vzz_1e21_V_per_m2": -29.5, "asymmetry": 0.0, "Vzz_axis": "along c", "isotope": "197Au", "quadrupole_coupling_size_MHz": 390, "highest_NQR_line_MHz": 195}}}, "ground_state": {"method": "r²SCAN", "program": "dft", "energy_above_hull_meV_per_atom": 54, "magnetic_order": "none"}, "notes_on_the_results": {"notes": ["By Löwdin's projections in the DFT code, Au's d orbitals hold 9.55 electrons, and dxy + dx²−y² − (dxz + dyz)/2 − dz² is +0.05, with z along the axis of Vzz. These counts move charge from anions to cations, so they compare only between sites with like neighbours, and to about 0.03 electron. A positive imbalance makes Vzz more positive, but uneven p orbitals, which aren't counted, often outweigh it.", "The gradient at Au is less sure than the known error says. Those of linear gold(I) were 11 to 38% too small, and those of square-planar gold(III) up to 1.9 mm/s off, most of all where the measured one is near zero.", "At Ti and Nb, a coarser mesh of k-points may change the gradient by up to a quarter, or by 0.04 × 10²¹ V/m² where it is small.", "The remaining notes are on the crystal's structure and ground state.", "The crystal lies 54 meV per atom above another structure of this formula, one from our own calculations in space group Ama2."]}, "run_times": {"this_property": ["r²SCAN single point with electric field gradients (4 atoms, 14,872 k-points): 2.2 min on 4 vCPUs (Intel Xeon).", "r²SCAN single point with electric field gradients on a coarser k-mesh as a check (4 atoms, 5,776 k-points): 46 s on 4 vCPUs (Intel Xeon).", "r²SCAN single point (4 atoms, 3,150 k-points): 15 s on 4 vCPUs (AMD EPYC).", "Together these used 13 vCPU-minutes."]}}